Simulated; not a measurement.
{"material": "amorphous Nb₀.₈Pr₀.₂O₂.₃ on GaN", "family": "amorphous insulators on GaN and silicon carbide", "design": {"channel": "GaN", "host": "Nb", "guest": "Pr", "share": 0.2, "nitrogen": 0}, "what": "one cell of amorphous Nb₀.₈Pr₀.₂O₂.₃", "formula": "Nb24Pr6O69", "method": "Quenched from the melt with the learned potential PET-MAD, which also gave the vibrations, and relaxed with its cell in r²SCAN (our DFT code). The gap with vibrations is from one snapshot, so its difference from the gap at rest is noisy. A gap is at Γ. It passes over one filled level for every 20 anions, and up to as many empty ones that are spread over fewer than ten atoms. The number of empty levels that are passed over is 0 in r²SCAN, 0 in HSE06, and in dielectric-dependent PBE0 0 at rest and 1 in the snapshot. So those four gaps may not all end on the same level. With no empty level passed over in each, and the same filled ones, the gaps would be 3.55, 4.59, 5.21 and 4.76 eV. Our DFT code is version 0.2.0, and VASP is version 6.6.1, in our patched build r10. PET-MAD gives forces in two ways, as the gradient of its energy and by a quicker direct prediction, which needn't agree with it. This cell was quenched with the gradient, and the glasses in the method's own check against measurements with the direct forces. The optical permittivity is from r²SCAN in VASP.", "check_against_measurements": {"summary": "Barriers for holes were compared with 18 photoemission values from three groups, mostly of simple oxides on GaN. A change of insulator within one group's values was 0.63 eV off, against 1.03 eV for predicting no change, but among the metal oxides alone it was hardly better than predicting no change. Barriers for electrons failed the same check (1.6 eV off, no better than no change), and oxynitrides, the interface's own dipole and the other properties are unchecked.", "properties": {"barrier for holes": {"bar": "missed, with an error in a change of 0.63 eV, where 0.5 was allowed and predicting no change gives 1.03", "least_change_taken_as_resolved": "0.65 eV"}}, "failed": {"barrier for electrons": "an error in a change of 1.63 eV, against a bar of 0.50 and 1.60 for predicting no change"}}, "known_limit": "Against 12 measured cases on GaN and SiC, ten of this method's conduction edges were within about 0.8 eV, as often high as low. MgO's was about 3 eV too low, and that of an oxide of Al and Ti 1.5 eV too high. So a change in the barrier for electrons between insulators was no better than predicting none. Where our DFT code holds a lanthanide's 4f shell in the core, it uses pslibrary's PAW files with an added f projector. That projector was set by agreement with VASP, so a repeat in VASP isn't wholly independent.", "caveats": ["The learned potential treated Pr as La. DFT has Pr with its 4f shell in the core, so the edges leave out any 4f levels.", "By our own rule, a cell is partly crystallised if its cations' strongest Bragg peak is over half a perfect crystal's. Glassy ones have 0.15 to 0.4 of it, and some lie between.", "The hybrid's gaps of these glasses can miss those of real films by about 2 eV either way. Silica's is 9.9 eV against a measured 8.9 (Afanas'ev and Stesmans, 2000), and MgO's barriers on GaN are 2.3 eV for holes and 0.1 for electrons, against a measured 1.2 and 2.8 (Supardan and colleagues, 2019)."], "quench_ps": 13.8, "partly_crystallised": false, "density_g_cm3": 4.553, "optical_permittivity_zz": 4.286, "gap_ev": {"r2scan": 3.546, "hse06": 4.594, "dielectric_dependent_pbe0": 5.207, "dielectric_dependent_pbe0_with_vibrations": 4.889}, "cations": {"Nb": {"anions_around": 5.292, "median_bond_angstrom": 1.932}, "Pr": {"anions_around": 7.333, "median_bond_angstrom": 2.474}}, "largest_force_left_ev_angstrom": 0.054, "structure_from_learned_potential": {"lattice_angstrom": [[11.694, 0.0, 0.0], [0.0, 11.694, 0.0], [0.0, 0.0, 11.694]], "sites_fractional": [["Nb", 0.0033, 0.6001, 0.4521], ["O", 0.8929, 0.1526, 0.8092], ["O", 0.8768, 0.9435, 0.9207], ["O", 0.8847, 0.9125, 0.6753], ["Nb", 0.7852, 0.0792, 0.8916], ["Nb", 0.8514, 0.6092, 0.7051], ["Pr", 0.5392, 0.0379, 0.1246], ["Nb", 0.3576, 0.6076, 0.9926], ["O", 0.8412, 0.2542, 0.5875], ["O", 0.6015, 0.3339, 0.6548], ["O", 0.5875, 0.8162, 0.744], ["Nb", 0.7134, 0.3432, 0.5422], ["O", 0.9768, 0.5022, 0.9568], ["O", 0.1743, 0.8725, 0.645], ["O", 0.9644, 0.712, 0.8058], ["Pr", 0.4801, 0.336, 0.3263], ["Nb", 0.2833, 0.86, 0.5033], ["O", 0.4408, 0.4276, 0.5127], ["Nb", 0.9836, 0.2092, 0.6598], ["O", 0.6456, 0.4293, 0.2199], ["O", 0.2421, 0.3683, 0.9463], ["O", 0.9461, 0.0057, 0.473], ["O", 0.2674, 0.6101, 0.8678], ["O", 0.2294, 0.5525, 0.093], ["O", 0.7734, 0.5905, 0.8493], ["Nb", 0.3947, 0.5906, 0.5685], ["O", 0.4703, 0.549, 0.7003], ["O", 0.9904, 0.7584, 0.5299], ["Pr", 0.6107, 0.4606, 0.818], ["Nb", 0.0411, 0.031, 0.3359], ["Nb", 0.8468, 0.5603, 0.0046], ["O", 0.3462, 0.9786, 0.1139], ["O", 0.6722, 0.9346, 0.5365], ["O", 0.9887, 0.561, 0.629], ["Nb", 0.1207, 0.3089, 0.3837], ["Nb", 0.7306, 0.5482, 0.2908], ["O", 0.3591, 0.3839, 0.1813], ["Nb", 0.0148, 0.9045, 0.5767], ["O", 0.2778, 0.3381, 0.6989], ["O", 0.9496, 0.1652, 0.3095], ["Nb", 0.6929, 0.309, 0.0873], ["O", 0.636, 0.2434, 0.4445], ["O", 0.5245, 0.8854, 0.293], ["O", 0.4611, 0.6285, 0.4137], ["O", 0.4647, 0.502, 0.967], ["O", 0.1502, 0.9668, 0.2208], ["Nb", 0.4762, 0.7352, 0.2912], ["O", 0.3919, 0.6966, 0.1609], ["O", 0.2444, 0.559, 0.5878], ["O", 0.2637, 0.3447, 0.4039], ["O", 0.3481, 0.9309, 0.7885], ["O", 0.8609, 0.6097, 0.3876], ["Pr", 0.1859, 0.763, 0.201], ["O", 0.5731, 0.2351, 0.1569], ["O", 0.4638, 0.3012, 0.8052], ["Nb", 0.3385, 0.2459, 0.8914], ["Nb", 0.4218, 0.3199, 0.6338], ["O", 0.0685, 0.2339, 0.5258], ["O", 0.4426, 0.7461, 0.9464], ["O", 0.8539, 0.7231, 0.0145], ["O", 0.0775, 0.7725, 0.0404], ["O", 0.0342, 0.4428, 0.4333], ["O", 0.1066, 0.3657, 0.2231], ["O", 0.0701, 0.0587, 0.6771], ["O", 0.3215, 0.7962, 0.3581], ["O", 0.241, 0.1315, 0.8289], ["Nb", 0.4805, 0.865, 0.8514], ["O", 0.7005, 0.0188, 0.7693], ["Nb", 0.7232, 0.8848, 0.6694], ["Nb", 0.1906, 0.9875, 0.7737], ["O", 0.3694, 0.9822, 0.5117], ["Nb", 0.2702, 0.0875, 0.1975], ["O", 0.3748, 0.7544, 0.5868], ["Nb", 0.9689, 0.8081, 0.9337], ["O", 0.4305, 0.1908, 0.5535], ["O", 0.7007, 0.2201, 0.9457], ["O", 0.4072, 0.1301, 0.2801], ["Pr", 0.1521, 0.4873, 0.7576], ["O", 0.768, 0.7237, 0.6373], ["O", 0.9272, 0.9657, 0.2346], ["Pr", 0.5433, 0.0524, 0.439], ["O", 0.838, 0.542, 0.1705], ["O", 0.6324, 0.6699, 0.264], ["O", 0.1024, 0.6596, 0.3479], ["O", 0.134, 0.9187, 0.4393], ["O", 0.1045, 0.9198, 0.8771], ["O", 0.7003, 0.4633, 0.4334], ["O", 0.4223, 0.1731, 0.9925], ["Nb", 0.8243, 0.092, 0.2147], ["O", 0.7151, 0.448, 0.9986], ["O", 0.6942, 0.0634, 0.2921], ["Nb", 0.2221, 0.3871, 0.1153], ["O", 0.7625, 0.0532, 0.0701], ["O", 0.1662, 0.1458, 0.3338], ["O", 0.2215, 0.2043, 0.1035], ["O", 0.5575, 0.9618, 0.9419], ["O", 0.7677, 0.4795, 0.6585], ["O", 0.8213, 0.2566, 0.1574], ["O", 0.0312, 0.3255, 0.7425]]}, "structure_after_r2scan": {"lattice_angstrom": [[11.527, 0.449, -0.269], [0.449, 11.191, -0.011], [-0.269, -0.011, 11.842]], "sites_fractional": [["Nb", 0.9953, 0.6306, 0.4447], ["O", 0.8887, 0.1673, 0.8056], ["O", 0.8394, 0.9134, 0.8728], ["O", 0.8791, 0.9349, 0.6618], ["Nb", 0.7728, 0.1121, 0.8858], ["Nb", 0.8689, 0.5776, 0.7093], ["Pr", 0.5171, 0.037, 0.1276], ["Nb", 0.3778, 0.5536, 0.0208], ["O", 0.8461, 0.2573, 0.5814], ["O", 0.6174, 0.3179, 0.66], ["O", 0.6003, 0.8072, 0.773], ["Nb", 0.7082, 0.3432, 0.5347], ["O", 0.015, 0.4408, 0.0268], ["O", 0.2022, 0.8804, 0.6393], ["O", 0.0049, 0.6606, 0.8213], ["Pr", 0.452, 0.357, 0.3121], ["Nb", 0.2874, 0.8695, 0.4865], ["O", 0.4659, 0.4243, 0.5147], ["Nb", 0.9922, 0.2252, 0.6686], ["O", 0.6123, 0.4574, 0.2167], ["O", 0.2438, 0.3714, 0.934], ["O", 0.93, 0.0224, 0.468], ["O", 0.305, 0.5909, 0.8866], ["O", 0.1985, 0.5768, 0.0727], ["O", 0.8402, 0.4997, 0.8494], ["Nb", 0.4129, 0.5936, 0.5647], ["O", 0.4839, 0.5535, 0.702], ["O", 0.0141, 0.7664, 0.5463], ["Pr", 0.6268, 0.445, 0.8238], ["Nb", 0.0248, 0.0404, 0.3324], ["Nb", 0.8674, 0.528, 0.0156], ["O", 0.3268, 0.9784, 0.1199], ["O", 0.6558, 0.925, 0.5682], ["O", 0.994, 0.5527, 0.6158], ["Nb", 0.1272, 0.3251, 0.3987], ["Nb", 0.7386, 0.5608, 0.2926], ["O", 0.3429, 0.4273, 0.1466], ["Nb", 0.0126, 0.9298, 0.579], ["O", 0.2894, 0.3375, 0.6975], ["O", 0.9245, 0.1816, 0.2971], ["Nb", 0.635, 0.3495, 0.0923], ["O", 0.625, 0.2484, 0.4349], ["O", 0.5069, 0.8908, 0.2959], ["O", 0.4687, 0.6141, 0.396], ["O", 0.4953, 0.4274, 0.9873], ["O", 0.1384, 0.9755, 0.2252], ["Nb", 0.4693, 0.7334, 0.2835], ["O", 0.3893, 0.6856, 0.1476], ["O", 0.2606, 0.5783, 0.5867], ["O", 0.2741, 0.3546, 0.4235], ["O", 0.3456, 0.8732, 0.8423], ["O", 0.8422, 0.6552, 0.3904], ["Pr", 0.1766, 0.7605, 0.1825], ["O", 0.5431, 0.2453, 0.1555], ["O", 0.4769, 0.2884, 0.8009], ["Nb", 0.3414, 0.2447, 0.8736], ["Nb", 0.4377, 0.3105, 0.635], ["O", 0.0742, 0.2548, 0.5368], ["O", 0.5065, 0.6554, 0.958], ["O", 0.862, 0.6893, 0.9958], ["O", 0.0386, 0.8211, 0.045], ["O", 0.0237, 0.4639, 0.4208], ["O", 0.1236, 0.3897, 0.2392], ["O", 0.0717, 0.064, 0.6792], ["O", 0.3087, 0.7902, 0.3442], ["O", 0.2531, 0.1173, 0.8132], ["Nb", 0.4988, 0.8031, 0.8882], ["O", 0.6712, 0.0473, 0.7777], ["Nb", 0.7245, 0.8961, 0.7048], ["Nb", 0.2089, 0.9604, 0.7811], ["O", 0.3619, 0.9962, 0.4685], ["Nb", 0.2522, 0.0993, 0.2011], ["O", 0.4066, 0.7665, 0.5632], ["Nb", 0.9621, 0.7981, 0.9129], ["O", 0.4479, 0.1678, 0.5723], ["O", 0.6871, 0.2534, 0.9313], ["O", 0.3903, 0.147, 0.278], ["Pr", 0.1696, 0.509, 0.7542], ["O", 0.7968, 0.7283, 0.6974], ["O", 0.9153, 0.9678, 0.2373], ["Pr", 0.553, 0.0481, 0.4351], ["O", 0.8461, 0.5293, 0.1846], ["O", 0.6331, 0.6889, 0.2538], ["O", 0.0813, 0.6829, 0.3335], ["O", 0.1268, 0.9357, 0.4438], ["O", 0.0906, 0.8987, 0.8486], ["O", 0.7268, 0.458, 0.4168], ["O", 0.4178, 0.1593, 0.9823], ["Nb", 0.8073, 0.1068, 0.2], ["O", 0.7138, 0.4798, 0.0106], ["O", 0.678, 0.0644, 0.2688], ["Nb", 0.1742, 0.4072, 0.0965], ["O", 0.785, 0.0621, 0.0457], ["O", 0.1478, 0.1622, 0.3333], ["O", 0.2008, 0.2206, 0.1013], ["O", 0.5616, 0.8982, 0.9904], ["O", 0.7515, 0.491, 0.6408], ["O", 0.7768, 0.2727, 0.1468], ["O", 0.0377, 0.3465, 0.7519]]}, "run_times": ["r²SCAN and HSE06 on the channel's crystal in our DFT code (4 atoms): 11 s on 16 vCPUs (Intel Xeon).", "melt and quench of the insulator on the channel with PET-MAD, 10 runs (276 atoms): 1,212 to 19,611 s each on 16 vCPUs (AMD EPYC).", "r²SCAN relaxation of the stack in our DFT code, 10 runs (366 atoms): 498 to 903 s each on 16 vCPUs (AMD EPYC, Intel Xeon).", "melt, quench and vibrations of the glass with PET-MAD, on its energy's gradient, 6 runs (99 atoms): 1,891 to 3,119 s each on 4 vCPUs (Intel Xeon).", "r²SCAN relaxation of the glass in our DFT code, 6 runs (99 atoms): 138 to 1,473 s each on 16 vCPUs (AMD EPYC, Intel Xeon).", "levels of the glass in our DFT code, once with HSE06 and twice with dielectric-dependent PBE0, 6 runs (99 atoms): 249 to 431 s each on 16 vCPUs (AMD EPYC, Intel Xeon)."]}